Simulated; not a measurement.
{"material": "Au(001) on YAlO₃(001) (orthorhombic perovskite structure)", "family": "metal films on oxides and halides", "design": {"metal": "Au(001)", "substrate": "YAlO3(001)"}, "interface": "Au(001) on YAlO₃(001) (orthorhombic perovskite structure)", "metal_structure": "fcc", "model": "A clean film on a clean face, at 0 K. It is strained to a common cell with at least six of its atoms to a layer, and never to a smaller one or a multiple of that, even where the two lattices match, so it usually meets the face at many different sites. The work of adhesion is the work to part them, or twice the metal's surface energy if that is less. The contact angle follows from it by the Young–Dupré equation.", "method": "r²SCAN+rVV10 with PAW at 450 eV, in the DFT code. The learned potential PET-MAD searched for the face's reconstruction and the film's placing, and DFT relaxed the lowest that it found, with the ceramic's lower half held and the film's outer layers rigid. There is no dipole correction. Each material's crystal and surface energy, and an insulator's band edges, were calculated once beforehand, and aren't among this design's timed runs.", "check_against_measurements": {"summary": "The work of adhesion was compared with published wetting, mostly read at second hand (Harding 1970, Ogino 1973, Li 1992, Gladkikh 2015, and others). Nearly all is of liquid drops, whose works were divided by 0.78, the median ratio of the liquids' measured tensions to the calculated surface energies. On 46 pairs, changes were 0.73 J/m² off, against 0.84 for predicting none, but changes of substrate alone were no better than predicting none, and Fe, Co and Ni on silica came out about 1 J/m² too low. So the least change is supported only for a change of metal. A single contact angle, fitted to all pairs, does better, at 0.60. Pairs that reacted in the laboratory were left out, though some are allowed here, such as Ti on MgO. The angle was not scored, and the height and the barrier are unchecked. Three pairs that were found later, on Y₂O₃ and BaTiO₃, were missed by 0.4 to 0.6 J/m², and leave those figures nearly as they are. Only 16 of the listed crystals were compared, so the rest are unchecked, as are films of Sb, Bi and compounds.", "properties": {"work of adhesion": {"bar": "missed, with an error in a change of 0.73 J/m² where at most 0.45 was allowed, and 73% of signs right where 80% were needed", "least_change_taken_as_resolved": "0.8 J/m²"}}, "failed": {"a work of adhesion's change between two substrates": "an error in a change of 0.68 J/m², against a bar of 0.45 and 0.60 for predicting no change"}}, "work_of_adhesion_J_per_m2": 1.02, "work_to_part_J_per_m2": 1.02, "work_to_part_before_sides_relax_J_per_m2": 1.15, "work_to_part_by_PET_MAD_J_per_m2": 0.57, "given_back_as_sides_relax_J_per_m2": {"film": 0.02, "ceramic": 0.1}, "contact_angle_degrees": 105, "metal_surface_energy_J_per_m2": 1.39, "ceramic_surface_energy_mean_of_both_faces_J_per_m2": 2.05, "first_layer_above_highest_ceramic_atom_angstrom": 2.15, "first_layer_to_nearest_ceramic_atom": {"Au–O": {"least_angstrom": 2.25, "mean_angstrom": 2.73, "film_atoms": 9, "film_atoms_near_the_least": 4, "near_means_within_angstrom": 0.35}, "Au–Y": {"least_angstrom": 3.08, "mean_angstrom": 3.39, "film_atoms": 9, "film_atoms_near_the_least": 6, "near_means_within_angstrom": 0.35}, "Au–Al": {"least_angstrom": 3.31, "mean_angstrom": 3.66, "film_atoms": 9, "film_atoms_near_the_least": 4, "near_means_within_angstrom": 0.35}}, "in_the_top_angstrom_of_a_cell_of_the_bare_face": "3 O, 2 Y and 2 Al", "area_angstrom2": 78.2, "film_principal_strains": [0.0453, -0.0112], "angle_as_laid_between_film_shortest_in_plane_bond_and_face_shortest_repeat_degrees": 34.7, "k_mesh": [3, 3, 1], "electron_barrier_with_HSE06_edges_eV": 3.96, "ceramic_HSE06_gap_on_its_mesh_eV": 7.38, "barrier_range_over_the_middle_atoms_eV": 0.52, "barrier_definition": "The bulk's HSE06 conduction edge, lined up on the electrostatic potential at the slab's middle atoms, less the slab's r²SCAN+rVV10 Fermi level. The range is the span of those atoms' line-ups. That span is between single sites of a thin, relaxed slab, and isn't the mean's error. In 173 test designs the innermost atoms alone moved the mean by at most about 0.25 eV.", "bulk_HSE06_and_r2SCAN_edges_seconds_on_16_CPUs": 37, "crystals": ["YAlO₃ is indexed in Pnma, with a = 5.310 Å, b = 7.362 Å, c = 5.168 Å, as DFT relaxed it. It started from the Materials Project's entry mp-3792, which PET-MAD relaxed first."], "structure_relaxed_by_PET_MAD": {"cell_angstrom": [[5.31, 7.362, 0.0], [-5.31, 7.362, 0.0], [0.0, 0.0, 28.898]], "elements": ["O", "O", "O", "O", "O", "O", "Y", "Y", "Al", "Al", "Al", "Al", "Y", "Y", "O", "O", "O", "O", "O", "O", "O", "O", "O", "O", "O", "O", "Y", "Y", "Al", "Al", "Al", "Al", "Y", "Y", "O", "O", "O", "O", "O", "O", "O", "O", "O", "O", "O", "O", "Y", "Y", "Al", "Al", "Al", "Al", "Y", "Y", "O", "O", "O", "O", "O", "O", "O", "O", "O", "O", "O", "O", "Y", "Y", "Al", "Al", "Al", "Al", "Y", "Y", "O", "O", "O", "O", "O", "O", "Au", "Au", "Au", "Au", "Au", "Au", "Au", "Au", "Au", "Au", "Au", "Au", "Au", "Au", "Au", "Au", "Au", "Au", "Au", "Au", "Au", "Au", "Au", "Au", "Au", "Au", "Au", "Au", "Au", "Au", "Au", "Au", "Au", "Au", "Au", "Au"], "positions_angstrom": [[-0.938, 7.49, 5.5], [4.372, 7.49, 5.5], [-0.938, 10.914, 5.5], [-0.938, 3.552, 5.5], [2.663, 5.521, 6.019], [-2.647, 5.521, 6.019], [0.112, 1.84, 6.329], [0.112, 9.202, 6.329], [-2.489, 7.311, 6.464], [2.821, 7.311, 6.464], [-2.49, 11.093, 6.464], [-2.49, 3.731, 6.464], [-0.207, 12.883, 6.278], [-0.207, 5.521, 6.278], [-2.853, 9.202, 6.543], [2.458, 9.202, 6.543], [1.14, 3.955, 7.418], [1.14, 11.317, 7.418], [1.14, 7.088, 7.418], [-4.17, 7.088, 7.418], [3.743, 7.078, 8.01], [-1.567, 7.078, 8.01], [-1.567, 11.327, 8.01], [-1.567, 3.965, 8.01], [-0.134, 9.202, 8.546], [-0.134, 1.84, 8.546], [2.369, 5.521, 8.914], [-2.941, 5.521, 8.914], [-5.296, 7.361, 8.976], [0.015, 7.361, 8.976], [0.015, 3.682, 8.976], [0.015, 11.044, 8.976], [-2.412, 9.202, 9.026], [2.898, 9.202, 9.026], [0.138, 5.521, 9.398], [0.138, 12.884, 9.398], [1.557, 3.358, 10.051], [1.557, 10.72, 10.051], [-3.753, 7.685, 10.051], [1.557, 7.685, 10.051], [-1.104, 7.683, 10.546], [4.207, 7.69, 10.545], [-1.104, 10.715, 10.542], [-1.105, 3.357, 10.545], [2.803, 5.522, 11.163], [-2.536, 5.521, 11.162], [0.268, 1.841, 11.514], [0.265, 9.204, 11.511], [-2.668, 7.354, 11.613], [2.651, 7.351, 11.604], [-2.659, 11.056, 11.605], [-2.668, 3.686, 11.61], [-0.278, 12.882, 11.632], [-0.309, 5.52, 11.619], [-2.779, 9.211, 12.039], [2.53, 9.193, 12.044], [1.04, 3.952, 12.533], [1.025, 11.276, 12.512], [1.047, 7.082, 12.539], [-4.287, 7.128, 12.52], [3.722, 7.058, 13.258], [-1.6, 7.055, 13.226], [-1.591, 11.355, 13.254], [-1.594, 3.981, 13.224], [-0.226, 9.201, 13.882], [-0.205, 1.846, 13.905], [2.443, 5.538, 14.476], [-2.791, 5.502, 14.561], [-5.19, 7.309, 14.072], [0.083, 7.328, 14.047], [0.091, 3.726, 14.052], [0.122, 11.079, 14.063], [-2.491, 9.226, 14.25], [2.833, 9.184, 14.256], [0.05, 5.526, 14.524], [0.145, 12.875, 14.502], [1.591, 3.508, 15.074], [1.637, 10.836, 15.067], [-3.676, 7.559, 15.067], [1.565, 7.575, 15.086], [-1.987, 13.692, 17.315], [-0.389, 16.08, 17.268], [-2.567, 17.831, 17.283], [-5.07, 19.382, 17.325], [1.548, 18.664, 17.307], [-0.904, 20.226, 17.221], [-3.202, 21.902, 17.294], [-4.462, 15.289, 17.259], [-1.397, 24.353, 17.255], [-1.765, 11.627, 19.34], [0.046, 14.118, 19.326], [-2.37, 15.74, 19.31], [-4.675, 17.354, 19.292], [1.772, 16.566, 19.287], [-0.567, 18.195, 19.27], [-2.934, 19.861, 19.289], [1.185, 20.629, 19.3], [-1.156, 22.29, 19.272], [-2.048, 13.697, 21.348], [-0.277, 16.151, 21.348], [-2.638, 17.787, 21.348], [-4.998, 19.423, 21.348], [1.493, 18.605, 21.348], [-0.868, 20.241, 21.348], [-3.228, 21.877, 21.348], [-4.408, 15.333, 21.348], [-1.458, 24.331, 21.348], [-1.753, 11.652, 23.398], [0.018, 14.106, 23.398], [-2.343, 15.742, 23.398], [-4.703, 17.378, 23.398], [1.788, 16.56, 23.398], [-0.572, 18.196, 23.398], [-2.933, 19.832, 23.398], [1.198, 20.65, 23.398], [-1.162, 22.286, 23.398]]}, "structure_relaxed_by_DFT": {"cell_angstrom": [[5.31, 7.362, 0.0], [-5.31, 7.362, 0.0], [0.0, 0.0, 28.898]], "elements": ["O", "O", "O", "O", "O", "O", "Y", "Y", "Al", "Al", "Al", "Al", "Y", "Y", "O", "O", "O", "O", "O", "O", "O", "O", "O", "O", "O", "O", "Y", "Y", "Al", "Al", "Al", "Al", "Y", "Y", "O", "O", "O", "O", "O", "O", "O", "O", "O", "O", "O", "O", "Y", "Y", "Al", "Al", "Al", "Al", "Y", "Y", "O", "O", "O", "O", "O", "O", "O", "O", "O", "O", "O", "O", "Y", "Y", "Al", "Al", "Al", "Al", "Y", "Y", "O", "O", "O", "O", "O", "O", "Au", "Au", "Au", "Au", "Au", "Au", "Au", "Au", "Au", "Au", "Au", "Au", "Au", "Au", "Au", "Au", "Au", "Au", "Au", "Au", "Au", "Au", "Au", "Au", "Au", "Au", "Au", "Au", "Au", "Au", "Au", "Au", "Au", "Au", "Au", "Au"], "positions_angstrom": [[-0.938, 7.49, 5.5], [4.372, 7.49, 5.5], [-0.938, 10.914, 5.5], [-0.938, 3.552, 5.5], [2.663, 5.521, 6.019], [-2.647, 5.521, 6.019], [0.112, 1.84, 6.329], [0.112, 9.202, 6.329], [-2.489, 7.311, 6.464], [2.821, 7.311, 6.464], [-2.49, 11.093, 6.464], [-2.49, 3.731, 6.464], [-0.207, 12.883, 6.278], [-0.207, 5.521, 6.278], [-2.853, 9.202, 6.543], [2.458, 9.202, 6.543], [1.14, 3.955, 7.418], [1.14, 11.317, 7.418], [1.14, 7.088, 7.418], [-4.17, 7.088, 7.418], [3.743, 7.078, 8.01], [-1.567, 7.078, 8.01], [-1.567, 11.327, 8.01], [-1.567, 3.965, 8.01], [-0.134, 9.202, 8.546], [-0.134, 1.84, 8.546], [2.369, 5.521, 8.914], [-2.941, 5.521, 8.914], [-5.296, 7.361, 8.976], [0.015, 7.361, 8.976], [0.015, 3.682, 8.976], [0.015, 11.044, 8.976], [-2.412, 9.202, 9.026], [2.898, 9.202, 9.026], [0.138, 5.521, 9.398], [0.138, 12.884, 9.398], [1.557, 3.358, 10.051], [1.557, 10.72, 10.051], [-3.753, 7.685, 10.051], [1.557, 7.685, 10.051], [-1.101, 7.68, 10.539], [4.21, 7.688, 10.538], [-1.1, 10.714, 10.537], [-1.102, 3.358, 10.538], [2.805, 5.521, 11.158], [-2.536, 5.518, 11.16], [0.271, 1.836, 11.514], [0.269, 9.202, 11.509], [-2.662, 7.354, 11.604], [2.66, 7.348, 11.591], [-2.65, 11.053, 11.598], [-2.661, 3.68, 11.6], [-0.273, 12.876, 11.638], [-0.306, 5.518, 11.62], [-2.773, 9.21, 12.024], [2.54, 9.187, 12.024], [1.056, 3.957, 12.531], [1.041, 11.271, 12.513], [1.066, 7.071, 12.537], [-4.275, 7.123, 12.515], [3.739, 7.053, 13.238], [-1.585, 7.056, 13.194], [-1.576, 11.356, 13.226], [-1.578, 3.965, 13.198], [-0.216, 9.199, 13.865], [-0.185, 1.835, 13.898], [2.42, 5.536, 14.409], [-2.777, 5.492, 14.509], [-5.172, 7.299, 14.069], [0.087, 7.331, 14.032], [0.097, 3.716, 14.04], [0.137, 11.069, 14.062], [-2.491, 9.228, 14.24], [2.842, 9.164, 14.232], [0.034, 5.522, 14.497], [0.161, 12.864, 14.496], [1.597, 3.515, 15.05], [1.668, 10.826, 15.048], [-3.642, 7.537, 15.043], [1.57, 7.569, 15.062], [-2.017, 13.697, 17.25], [-0.411, 16.094, 17.192], [-2.578, 17.857, 17.203], [-5.086, 19.414, 17.258], [1.55, 18.655, 17.259], [-0.91, 20.23, 17.14], [-3.19, 21.929, 17.248], [-4.497, 15.268, 17.209], [-1.392, 24.368, 17.165], [-1.763, 11.631, 19.254], [0.037, 14.135, 19.224], [-2.383, 15.751, 19.214], [-4.676, 17.373, 19.188], [1.766, 16.57, 19.19], [-0.569, 18.199, 19.178], [-2.942, 19.863, 19.183], [1.177, 20.631, 19.202], [-1.156, 22.304, 19.201], [-2.048, 13.7, 21.202], [-0.277, 16.154, 21.202], [-2.638, 17.79, 21.202], [-4.998, 19.426, 21.202], [1.493, 18.608, 21.202], [-0.868, 20.244, 21.202], [-3.228, 21.88, 21.202], [-4.408, 15.336, 21.202], [-1.458, 24.334, 21.202], [-1.753, 11.655, 23.252], [0.018, 14.109, 23.252], [-2.343, 15.745, 23.252], [-4.703, 17.381, 23.252], [1.788, 16.563, 23.252], [-0.572, 18.199, 23.252], [-2.933, 19.835, 23.252], [1.198, 20.653, 23.252], [-1.162, 22.289, 23.252]]}, "run_times": ["search of a film's placings with PET-MAD (116 atoms): 84 s on 16 vCPUs (AMD EPYC).", "r²SCAN+rVV10 relaxation of a slab, 5 runs (36 to 116 atoms): 46 to 205 s each on 16 vCPUs (AMD EPYC).", "r²SCAN+rVV10 levels of a slab (116 atoms): 77 s on 16 vCPUs (AMD EPYC)."]}